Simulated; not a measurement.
{"formula": "La4CoBiSb", "space_group": "Cmcm", "property": "optical response and colour of a metal", "method": {"name": "r²SCAN+rVV10", "program": "dft", "known_error": "In our tests on 21 metals, its reflectance near 633 nm missed the measured one by 4 percentage points in the median, but by 19 to 28 in copper, TiN and AuAl₂, and in an earlier test by 38 in VN."}, "notes": ["The spectrum is that of independent particles, without local fields or spin–orbit coupling. The free electrons' damping isn't calculated, but taken as 0.1 eV. The transitions between bands are smeared by 0.1 eV, and their lifetimes, which would smooth peaks and dips, are left out.", "A reflectance is a flat surface's at normal incidence, and the colour is that of its mirror reflection in daylight. They and ε are means over polarisations. The film is free-standing and has that mean ε, and the sunlight is AM1.5G. The sphere is far smaller than the wavelength, and a value for a range is a mean over photon energy. The dip is the lowest clear local minimum from 390 to 750 nm, and its place is only rough.", "r²SCAN+rVV10 misplaces the f levels of La, so the transitions from or to them are unreliable.", "The lowest plasmon is taken as the first energy at which ε₁ rises through zero with an ε₂ under 2, or under 5 if that zero is sharp. The strongest peak of energy loss can lie far higher. Over 8 eV ε₁ often grazes zero, so the plasmon can be many eV wide, and another zero could have counted. Its energy hasn't been tested against measurement.", "The remaining notes are on the crystal's structure and ground state.", "r²SCAN puts the magnetic metals Cr, Fe and Co too low in energy beside many of their compounds, so one that has been made can seem unstable, most of all where that element is among its competing phases."], "structure": {"cell": {"a": 7.011, "b": 17.761, "c": 7.013}, "sites": [["La", "4c", 0, 0.0781, 0.25], ["La", "4c", 0, 0.4197, 0.25], ["La", "8d", 0.25, 0.25, 0], ["Co", "4c", 0, 0.2497, 0.25], ["Bi", "4c", 0, 0.6071, 0.25], ["Sb", "4c", 0, 0.8914, 0.25]], "relaxed_in": "r²SCAN+rVV10", "starting_structure": "a calculated one from the Alexandria database"}, "values": {"unscreened_plasma_energy_of_free_electrons_eV": 2.45, "polarisation_of_plasmon_and_onset": "none, as they are those of the mean ε", "lowest_plasmon_eV": 10.67, "interband_onset_eV": null, "reflectance_percent": {"450 nm": 42, "550 nm": 41, "633 nm": 41, "650 nm": 41}, "permittivity_at_633_nm": {"ε1": 6.5, "ε2": 13}, "dip_in_reflectance": {"wavelength_nm": 510, "reflectance_percent": 38}, "interband_ε2": {"0.5 eV": 41, "0.75 eV": 24, "1 eV": 20, "1.25 eV": 15, "1.5 eV": 14, "2 eV": 12, "3 eV": 13, "5 eV": 11}, "colour_CIELAB": {"L*": 70, "a*": 2, "b*": -1, "C*": 2}, "sunlight_absorbed_by_an_opaque_piece_percent": 55, "daylight_through_a_10_nm_film_percent": 34, "width_of_hyperbolic_range_eV": 0.0, "absorption_of_a_small_sphere_in_water_um2_per_um3": {"400 to 700 nm": 13, "700 to 1350 nm": 7.2}, "mean_interband_ε2_from_800_to_2500_nm": 21}, "ground_state": {"method": "r²SCAN+rVV10", "program": "dft", "energy_above_hull_meV_per_atom": 33, "magnetic_order": "none"}, "notes_on_the_results": {"notes": ["The free electrons' plasma energy is 2.45 eV (2.4 along a, 2.5 along b and 2.5 along c). The mean ε₁ first rises through zero at 0.78 eV, but with an ε₂ of 25 that is too damped to count as a plasmon. The lowest zero that is sharp, or has little loss, is the plasmon at 10.67 eV.", "The mean ε₂ of the transitions between bands is already over 1 at 0.3 eV, the lowest energy that is looked at, so no onset is given. A clear window, in which it stays under 1 just above the plasmon, is looked for only where the plasmon lies under 5 eV.", "The absorption of a small sphere of it in water has no strong, clear peak between 0.5 and 5 eV, but rises to 49 μm² per μm³ by 5 eV. The sphere's plasmon needs ε₁ near −3.5 and a small ε₂.", "From 4.26 eV to 4.53 eV, ε₁ is negative for one polarisation and positive for another, and that is the widest of several such stretches. But to count as hyperbolic it has to be larger in size than ε₂ in both, and no such range is 0.05 eV wide. Within that stretch it comes nearest at 4.34 eV, where ε is −0.61 + 13i along a, 0.53 + 11i along b and −0.63 + 13i along c."]}, "run_times": {"this_property": ["r²SCAN+rVV10 single point with independent-particle optics (14 atoms, 144 k-points, 36-point k-mesh for the optics, 315 bands, k·p interpolation between the k-points): 96 s on 16 vCPUs (AMD EPYC)."]}}